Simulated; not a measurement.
{"series": "A film of tetragonal (P4mm) PbTiO₃ (001), 17 cation planes thick, at the polar bulk's lattice, between VN(001) electrodes", "what_changes": "the film's endings", "about": "These values are gathered from the members' own records, and the series may have further members that aren't given here. A pair of members is compared in the methods that have both. The methods disagree on it if two put it in opposite orders, each by more than any stated margin, and it's otherwise too close to tell if one is within that margin. Signs are counted likewise. A percentage is null where the mean size is within the margin. Agreement between methods doesn't show that they're right.", "quantities": [{"quantity": "the electron barrier at the top electrode, with the polarisation pointing towards it, with HSE06's band edges, in eV", "methods_and_checks": ["Each is a shorted, periodic stack at 0 K, relaxed in r²SCAN+rVV10 in VASP from one domain, with interfaces that the learned potential PET-MAD proposed. The other methods are single points on that structure. The electrodes are strained onto the film, by amounts and in cells that can differ between members. An alloy is one ordered arrangement. A stack with an electrode of pure Fe, Co or Ni has collinear spin, and any other has no spin, even if it's magnetic. A barrier is the distance from the Fermi level to the film's band edge, extrapolated to its outermost cations along the straight line of the electrostatic potential at its middle's atoms, whose slope is the field. In a polar (001) fluorite that line is fitted with a tail from each face, which falls to 31% a plane, so its field is the one that the middle would have without the faces' distortions. The values with HSE06's edges are r²SCAN+rVV10's, moved by HSE06's shift of the edge in the film's bulk, so for one bulk their changes are r²SCAN+rVV10's own. These ideal interfaces miss our marks against measured ones, which are rough, oxidised and full of defects. Our 52 barriers with HSE06's edges are a mean of 0.6 eV (28%) off, counting three that we couldn't calculate as wholly wrong, and their changes between electrodes 0.47 eV (94%), with 71% of signs right. In GaN the Fermi level always came out too near the valence band, by up to 1.2 eV. In our own tests, HSE06 in the whole stack differed from its edges alone by a mean of 0.15 eV, and by up to 0.7 (25%). An electrode twice as thick moved two stacks' barriers by up to 0.07 eV (3%), and Quantum ESPRESSO matched VASP's PBEsol barriers to a mean of 0.01 eV (under 1%). Faces of nearly the same energy can have very different barriers, and the search can miss a lower one. Between HfO₂, Hf₀.₅Zr₀.₅O₂ and ZrO₂ on one electrode, beyond the usual shift between those films, 30% of the barriers differed by over 0.25 eV (14% of their mean), and the worst by 2.5 eV, which can reverse the change on switching. So such a difference may come from the face that was found, and not from the film or electrode."]}, {"quantity": "the electron barrier at the top electrode, with the polarisation pointing towards it, in eV", "methods_and_checks": ["Each is a shorted, periodic stack at 0 K, relaxed in r²SCAN+rVV10 in VASP from one domain, with interfaces that the learned potential PET-MAD proposed. The other methods are single points on that structure. The electrodes are strained onto the film, by amounts and in cells that can differ between members. An alloy is one ordered arrangement. A stack with an electrode of pure Fe, Co or Ni has collinear spin, and any other has no spin, even if it's magnetic. A barrier is the distance from the Fermi level to the film's band edge, extrapolated to its outermost cations along the straight line of the electrostatic potential at its middle's atoms, whose slope is the field. In a polar (001) fluorite that line is fitted with a tail from each face, which falls to 31% a plane, so its field is the one that the middle would have without the faces' distortions. These ideal interfaces miss our marks against measured ones, which are rough, oxidised and full of defects. Our 52 barriers with HSE06's edges are a mean of 0.6 eV (28%) off, counting three that we couldn't calculate as wholly wrong, and their changes between electrodes 0.47 eV (94%), with 71% of signs right. In GaN the Fermi level always came out too near the valence band, by up to 1.2 eV. In our own tests, HSE06 in the whole stack differed from its edges alone by a mean of 0.15 eV, and by up to 0.7 (25%). An electrode twice as thick moved two stacks' barriers by up to 0.07 eV (3%), and Quantum ESPRESSO matched VASP's PBEsol barriers to a mean of 0.01 eV (under 1%). Faces of nearly the same energy can have very different barriers, and the search can miss a lower one. Between HfO₂, Hf₀.₅Zr₀.₅O₂ and ZrO₂ on one electrode, beyond the usual shift between those films, 30% of the barriers differed by over 0.25 eV (14% of their mean), and the worst by 2.5 eV, which can reverse the change on switching. So such a difference may come from the face that was found, and not from the film or electrode."], "members": [{"member": "ending in PbO", "note": "It has doubts on the k-mesh. ", "r²SCAN+rVV10": -0.04}, {"member": "ending in TiO₂", "note": "It has doubts on the k-mesh and spin. ", "r²SCAN+rVV10": -0.38, "PBEsol": -0.38, "LDA": -0.38, "RPBE": -0.37}]}, {"quantity": "the electron barrier at the top electrode, with the polarisation pointing away from it, with HSE06's band edges, in eV", "methods_and_checks": ["Each is a shorted, periodic stack at 0 K, relaxed in r²SCAN+rVV10 in VASP from one domain, with interfaces that the learned potential PET-MAD proposed. The other methods are single points on that structure. The electrodes are strained onto the film, by amounts and in cells that can differ between members. An alloy is one ordered arrangement. A stack with an electrode of pure Fe, Co or Ni has collinear spin, and any other has no spin, even if it's magnetic. A barrier is the distance from the Fermi level to the film's band edge, extrapolated to its outermost cations along the straight line of the electrostatic potential at its middle's atoms, whose slope is the field. In a polar (001) fluorite that line is fitted with a tail from each face, which falls to 31% a plane, so its field is the one that the middle would have without the faces' distortions. The values with HSE06's edges are r²SCAN+rVV10's, moved by HSE06's shift of the edge in the film's bulk, so for one bulk their changes are r²SCAN+rVV10's own. These ideal interfaces miss our marks against measured ones, which are rough, oxidised and full of defects. Our 52 barriers with HSE06's edges are a mean of 0.6 eV (28%) off, counting three that we couldn't calculate as wholly wrong, and their changes between electrodes 0.47 eV (94%), with 71% of signs right. In GaN the Fermi level always came out too near the valence band, by up to 1.2 eV. In our own tests, HSE06 in the whole stack differed from its edges alone by a mean of 0.15 eV, and by up to 0.7 (25%). An electrode twice as thick moved two stacks' barriers by up to 0.07 eV (3%), and Quantum ESPRESSO matched VASP's PBEsol barriers to a mean of 0.01 eV (under 1%). Faces of nearly the same energy can have very different barriers, and the search can miss a lower one. Between HfO₂, Hf₀.₅Zr₀.₅O₂ and ZrO₂ on one electrode, beyond the usual shift between those films, 30% of the barriers differed by over 0.25 eV (14% of their mean), and the worst by 2.5 eV, which can reverse the change on switching. So such a difference may come from the face that was found, and not from the film or electrode."]}, {"quantity": "the electron barrier at the top electrode, with the polarisation pointing away from it, in eV", "methods_and_checks": ["Each is a shorted, periodic stack at 0 K, relaxed in r²SCAN+rVV10 in VASP from one domain, with interfaces that the learned potential PET-MAD proposed. The other methods are single points on that structure. The electrodes are strained onto the film, by amounts and in cells that can differ between members. An alloy is one ordered arrangement. A stack with an electrode of pure Fe, Co or Ni has collinear spin, and any other has no spin, even if it's magnetic. A barrier is the distance from the Fermi level to the film's band edge, extrapolated to its outermost cations along the straight line of the electrostatic potential at its middle's atoms, whose slope is the field. In a polar (001) fluorite that line is fitted with a tail from each face, which falls to 31% a plane, so its field is the one that the middle would have without the faces' distortions. These ideal interfaces miss our marks against measured ones, which are rough, oxidised and full of defects. Our 52 barriers with HSE06's edges are a mean of 0.6 eV (28%) off, counting three that we couldn't calculate as wholly wrong, and their changes between electrodes 0.47 eV (94%), with 71% of signs right. In GaN the Fermi level always came out too near the valence band, by up to 1.2 eV. In our own tests, HSE06 in the whole stack differed from its edges alone by a mean of 0.15 eV, and by up to 0.7 (25%). An electrode twice as thick moved two stacks' barriers by up to 0.07 eV (3%), and Quantum ESPRESSO matched VASP's PBEsol barriers to a mean of 0.01 eV (under 1%). Faces of nearly the same energy can have very different barriers, and the search can miss a lower one. Between HfO₂, Hf₀.₅Zr₀.₅O₂ and ZrO₂ on one electrode, beyond the usual shift between those films, 30% of the barriers differed by over 0.25 eV (14% of their mean), and the worst by 2.5 eV, which can reverse the change on switching. So such a difference may come from the face that was found, and not from the film or electrode."]}, {"quantity": "the upward polarisation in the film's middle, as a share of the bulk's at the same strain, after relaxing from the upward state", "methods_and_checks": ["Each is a shorted, periodic stack at 0 K, relaxed in r²SCAN+rVV10 in VASP from one domain, with interfaces that the learned potential PET-MAD proposed. The other methods are single points on that structure. The electrodes are strained onto the film, by amounts and in cells that can differ between members. An alloy is one ordered arrangement. A stack with an electrode of pure Fe, Co or Ni has collinear spin, and any other has no spin, even if it's magnetic. The barriers' changes on switching also miss our mark. Eight are a mean of 0.7 eV (130%) from measured ones, which is worse than guessing no change. SrRuO₃'s screening length on BaTiO₃ is 2.1 and 3.4 times two measured ones. An electrode twice as thick moved two stacks' changes by 0.05 eV (14 and 10%). Faces of nearly the same energy can have very different barriers, and the search can miss a lower one. Between HfO₂, Hf₀.₅Zr₀.₅O₂ and ZrO₂ on one electrode, beyond the usual shift between those films, 30% of the barriers differed by over 0.25 eV (14% of their mean), and the worst by 2.5 eV, which can reverse the change on switching. So such a difference may come from the face that was found, and not from the film or electrode."], "members": [{"member": "ending in PbO", "note": "It has doubts on the k-mesh. ", "r²SCAN+rVV10": 1.01}, {"member": "ending in TiO₂", "note": "It has doubts on the k-mesh and spin. ", "r²SCAN+rVV10": 0.86}]}, {"quantity": "the top electrode's electron barrier with the polarisation pointing away from it, less that with it pointing towards it, in eV", "methods_and_checks": ["Each is a shorted, periodic stack at 0 K, relaxed in r²SCAN+rVV10 in VASP from one domain, with interfaces that the learned potential PET-MAD proposed. The other methods are single points on that structure. The electrodes are strained onto the film, by amounts and in cells that can differ between members. An alloy is one ordered arrangement. A stack with an electrode of pure Fe, Co or Ni has collinear spin, and any other has no spin, even if it's magnetic. A barrier is the distance from the Fermi level to the film's band edge, extrapolated to its outermost cations along the straight line of the electrostatic potential at its middle's atoms, whose slope is the field. In a polar (001) fluorite that line is fitted with a tail from each face, which falls to 31% a plane, so its field is the one that the middle would have without the faces' distortions. A cubic electrode on a perovskite starts from one registry in both polarities, and otherwise each polarity has its own lowest interfaces. A change in their bonding can outweigh the imperfect screening, and reverse the sign. The barriers' changes on switching also miss our mark. Eight are a mean of 0.7 eV (130%) from measured ones, which is worse than guessing no change. SrRuO₃'s screening length on BaTiO₃ is 2.1 and 3.4 times two measured ones. An electrode twice as thick moved two stacks' changes by 0.05 eV (14 and 10%). Faces of nearly the same energy can have very different barriers, and the search can miss a lower one. Between HfO₂, Hf₀.₅Zr₀.₅O₂ and ZrO₂ on one electrode, beyond the usual shift between those films, 30% of the barriers differed by over 0.25 eV (14% of their mean), and the worst by 2.5 eV, which can reverse the change on switching. So such a difference may come from the face that was found, and not from the film or electrode."]}, {"quantity": "the top electrode's effective screening length, in Å", "methods_and_checks": ["Each is a shorted, periodic stack at 0 K, relaxed in r²SCAN+rVV10 in VASP from one domain, with interfaces that the learned potential PET-MAD proposed. The other methods are single points on that structure. The electrodes are strained onto the film, by amounts and in cells that can differ between members. An alloy is one ordered arrangement. A stack with an electrode of pure Fe, Co or Ni has collinear spin, and any other has no spin, even if it's magnetic. A barrier is the distance from the Fermi level to the film's band edge, extrapolated to its outermost cations along the straight line of the electrostatic potential at its middle's atoms, whose slope is the field. In a polar (001) fluorite that line is fitted with a tail from each face, which falls to 31% a plane, so its field is the one that the middle would have without the faces' distortions. The effective screening length is ε₀ times the barrier's change on switching, over the displacement field's. A cubic electrode on a perovskite starts from one registry in both polarities, and otherwise each polarity has its own lowest interfaces. A change in their bonding can outweigh the imperfect screening, and reverse the sign. The barriers' changes on switching also miss our mark. Eight are a mean of 0.7 eV (130%) from measured ones, which is worse than guessing no change. SrRuO₃'s screening length on BaTiO₃ is 2.1 and 3.4 times two measured ones. An electrode twice as thick moved two stacks' changes by 0.05 eV (14 and 10%). Faces of nearly the same energy can have very different barriers, and the search can miss a lower one. Between HfO₂, Hf₀.₅Zr₀.₅O₂ and ZrO₂ on one electrode, beyond the usual shift between those films, 30% of the barriers differed by over 0.25 eV (14% of their mean), and the worst by 2.5 eV, which can reverse the change on switching. So such a difference may come from the face that was found, and not from the film or electrode."]}, {"quantity": "the field along the polarisation, in MV/cm", "methods_and_checks": ["Each is a shorted, periodic stack at 0 K, relaxed in r²SCAN+rVV10 in VASP from one domain, with interfaces that the learned potential PET-MAD proposed. The other methods are single points on that structure. The electrodes are strained onto the film, by amounts and in cells that can differ between members. An alloy is one ordered arrangement. A stack with an electrode of pure Fe, Co or Ni has collinear spin, and any other has no spin, even if it's magnetic. A barrier is the distance from the Fermi level to the film's band edge, extrapolated to its outermost cations along the straight line of the electrostatic potential at its middle's atoms, whose slope is the field. In a polar (001) fluorite that line is fitted with a tail from each face, which falls to 31% a plane, so its field is the one that the middle would have without the faces' distortions. A cubic electrode on a perovskite starts from one registry in both polarities, and otherwise each polarity has its own lowest interfaces. A change in their bonding can outweigh the imperfect screening, and reverse the sign. The barriers' changes on switching also miss our mark. Eight are a mean of 0.7 eV (130%) from measured ones, which is worse than guessing no change. SrRuO₃'s screening length on BaTiO₃ is 2.1 and 3.4 times two measured ones. An electrode twice as thick moved two stacks' changes by 0.05 eV (14 and 10%). Faces of nearly the same energy can have very different barriers, and the search can miss a lower one. Between HfO₂, Hf₀.₅Zr₀.₅O₂ and ZrO₂ on one electrode, beyond the usual shift between those films, 30% of the barriers differed by over 0.25 eV (14% of their mean), and the worst by 2.5 eV, which can reverse the change on switching. So such a difference may come from the face that was found, and not from the film or electrode."]}]}